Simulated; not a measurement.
{"formula": "NaAgF3", "space_group": "P2_1/c", "property": "relaxed structure and formation energy", "method": {"name": "r²SCAN", "program": "dft", "known_error": "On oxides and halides in our tests, it missed measured formation enthalpies by 0.07 eV per atom and volumes by 1% on average. Its competing phases and elements may have used any of our builds. Put on one zero, their energies agreed within 0.13 meV per atom in nine of ten, but about one magnetic run in fifty ended in another state."}, "notes": ["The hull is built from a list of measured and predicted phases of these elements, in the same method. Most of those were relaxed by a learned potential and then loosely by DFT, which in a few left the potential's cell as it was.", "In our tests the cohesive energies of 22 transition metals missed by 0.4 eV per atom on average, and a compound carries its elements' errors in proportion.", "A label such as Ag1 counts that element's sites, in the structure's order.", "The formation energy is relative to bcc Na, fcc Ag and F₂ molecules.", "Its gap is called direct or indirect in the zone of the magnetic cell, which is twice as large as the crystal's primitive cell and folds its bands.", "r²SCAN can choose the wrong magnetic order, or give one to a crystal that really has none."], "caution": "Some of these results are doubtful; see the notes after them.", "structure": {"cell": {"a": 5.671, "b": 5.854, "c": 9.851, "beta": 121.17}, "sites": [["Na", "4e", 0.2052, 0.057, 0.7203], ["Ag", "2a", 0, 0, 0], ["Ag", "2d", 0.5, 0, 0.5], ["F", "4e", 0.1674, 0.6795, 0.3892], ["F", "4e", 0.1442, 0.1859, 0.463], ["F", "4e", 0.4342, 0.1033, 0.2829]], "relaxed_in": "r²SCAN", "before_relaxation": {"source": "a guess, made by putting other elements into another crystal's structure, and relaxing or resizing it with learned potentials", "space_group": "P2_1/c", "cell": {"a": 5.669, "b": 5.833, "c": 9.994, "beta": 119.94}, "sites": [["Na", "4e", 0.2027, 0.0471, 0.7173], ["Ag", "2a", 0, 0, 0], ["Ag", "2d", 0.5, 0, 0.5], ["F", "4e", 0.141, 0.6824, 0.3781], ["F", "4e", 0.1592, 0.1931, 0.47], ["F", "4e", 0.4712, 0.1383, 0.3042]]}}, "values": {"formation_energy_eV_per_atom": -1.988, "energy_above_hull_meV_per_atom": 3, "cohesive_energy_eV_per_atom": 3.3, "band_gap_eV": 0.82, "gap_is_direct": false, "least_direct_gap_eV": 0.91, "density_g_per_cm3": 4.46, "volume_Å3_per_atom": 13.99, "magnetic_order": "antiferromagnetic", "kind_of_order_is_decided_in_this_method": true, "net_moment_μB_per_formula_unit": 0.0, "dimensions_of_bonding": 3, "is_polar": false, "nearest_neighbours_Å": {"Ag–F": 2.06, "Na–F": 2.26}, "neighbours": {"Na": "7 F (6 at 2.26 to 2.49 and 1 at 2.99 Å)", "Ag1": "6 F (2 at 2.07, 2 at 2.12 and 2 at 2.66 Å)", "Ag2": "6 F (2 at 2.06, 2 at 2.15 and 2 at 2.48 Å) [AgF₆ octahedron, uneven bonds, angles 83 to 97°]", "F1": "2 Ag at 2.07 and 2.48 Å and 2 Na at 2.26 and 2.38 Å", "F2": "2 Ag at 2.12 and 2.15 Å and 3 Na (1 at 2.35, 1 at 2.49 and 1 at 2.99 Å)", "F3": "2 Ag at 2.06 and 2.66 Å and 2 Na at 2.26 and 2.28 Å"}, "shortest_distances_of_other_pairs_Å": {"Na–Ag": 3.19, "Na–Na": 3.77}, "lowest_mixture_of_other_formulas": [{"formula": "Na2AgF4", "space_group": "P2_1/c", "share_of_atoms": 0.7, "formation_energy_eV_per_atom": -2.275, "structure_is_from": "the Materials Project"}, {"formula": "AgF2", "space_group": "Pbca", "share_of_atoms": 0.3, "formation_energy_eV_per_atom": -1.328, "structure_is_from": "the Materials Project"}], "energy_above_that_mixture_meV_per_atom": 3}, "notes_on_the_results": {"notes": ["DFT reaches this structure both by itself and after a learned potential has taken the relaxation's first steps. No distortion of lower symmetry was looked for, except any that an order of spins or orbitals brings, so the crystal may be unstable against one.", "Through its 7 F, Na shares a face with 1 Ag, edges with 3 Na and 4 Ag, and corners with 4 Na and 3 Ag. Through its 6 F, Ag1 shares faces with 2 Na, edges with 2 Na, and corners with 4 Na and 6 Ag (Ag–F–Ag 126 to 145°). Through its 6 F, Ag2 shares edges with 6 Na, and corners with 2 Na and 6 Ag (Ag–F–Ag 126 to 145°).", "Another structure of this formula, one built by analogy with a form of KAgF₃, in space group Pnma, lies 14 meV per atom above the crystal.", "Without a U, the gap in r²SCAN of a compound with moments on an open d shell can be several times too narrow."]}, "run_times": {"relaxation_and_ground_state": ["The learned potential PET-MAD, first guess at the structure, which DFT may not use (20 atoms): 14 s on 4 vCPUs (Intel Xeon).", "r²SCAN single point, 4 runs (20 atoms): from 7 s (48 k-points, light settings) to 26 s (36 k-points, spin-polarised) on 4 vCPUs (AMD EPYC), summing to 63 s.", "r²SCAN single point, 55 runs (spin-polarised): from 5 s (20 atoms, 48 k-points, light settings) to 45 s (40 atoms, 75 k-points) on 16 vCPUs, summing to 15 min.", "r²SCAN relaxation, 2 runs (20 atoms, spin-polarised): 2.1 min (60 k-points, 7 steps) and 9.7 min (140 k-points, 8 steps) on 16 vCPUs.", "r²SCAN relaxation, 6 runs (spin-polarised): from 19 s (20 atoms, 75 k-points, 6 steps) to 74 s (40 atoms, 75 k-points, 5 steps) on 16 vCPUs, summing to 3.9 min.", "r²SCAN single point with band energies, 2 runs (40 atoms, 75 k-points, spin-polarised): 1.7 min (bands at 46 k-points) and 2.6 min (bands at 107 k-points) on 16 vCPUs (AMD EPYC).", "Together these used 9.4 vCPU-hours."]}}